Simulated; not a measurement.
{"formula": "Mg2Mn3AlS8", "space_group": "C2/m", "property": "Bader charges", "method": {"name": "r²SCAN, with Bader's analysis of the density", "program": "our DFT code", "known_error": "In our tests on over 100 crystals, our DFT code's and VASP's mean charges of an element differed by 0.01 e in the median, and by about 0.3 e at most, in perchlorates, where our DFT code's match a calculation with all the electrons."}, "notes": ["Sites are numbered by element in the order of the structure's list, and are given only where an element's atoms differ by 0.05 e or more.", "A Bader charge is not an oxidation state: in a salt it's usually smaller, and in an alloy it also counts how the atoms share the space.", "Our own script averages the atoms' charges, and gives any maximum of the density on a bond between two like atoms of a non-metal or metalloid to those atoms.", "Electrons between the atoms, as in an electride, count as an atom's unless the density has a maximum there.", "The remaining notes are on the crystal's structure and ground state.", "Without a U, r²SCAN can turn an insulating sulfide or selenide with moments into a metal, as r²SCAN did GaV₄S₈ in our tests, though most such metals had no gap in HSE06 either.", "r²SCAN can give a metal moments that are too large, or that the real one lacks, and can choose the wrong order."], "caution": "The crystal's structure or ground state is in some doubt; see the notes after the results.", "values": {"mean_charges_e": {"Mg": 1.67, "Mn": 1.37, "Al": 2.37, "S": -1.23}, "charges_of_unlike_sites_e": {"S1": -1.1, "S2": -1.3, "S3": -1.26}, "mean_basin_volumes_Å3": {"Mg": 6.4, "Mn": 10.2, "Al": 4.7, "S": 27.6}}, "structure": {"cell": {"a": 12.25, "b": 7.412, "c": 7.412, "beta": 126.94}, "sites": [["Mg", "4i", 0.3761, 0, 0.1254], ["Mn", "2a", 0, 0, 0], ["Mn", "4f", 0.25, 0.25, 0.5], ["Al", "2c", 0, 0, 0.5], ["S", "4i", 0.2393, 0, 0.2616], ["S", "4i", 0.2436, 0, 0.7175], ["S", "8j", 0.0085, 0.2229, 0.2663]], "relaxed_in": "r²SCAN", "starting_structure": "a calculated one from the Materials Project"}, "ground_state": {"method": "r²SCAN", "program": "our DFT code", "energy_above_hull_meV_per_atom": 53, "magnetic_order": "ferrimagnetic", "kind_of_order_is_decided_in_this_method": false}, "notes_on_the_results": {"notes": ["The remaining notes are on the crystal's structure and ground state.", "The crystal's relaxation began in space group R-3m with 14 atoms in the primitive cell, and didn't keep that symmetry.", "The magnetic order is undecided, since the lowest states are too close to rank with confidence.", "Against the structure on which the magnetic orders were first compared, the lowest one's relaxation strains the crystal by up to 4.7% and shifts atoms by up to 0.09 Å."]}, "run_times": {"this_property": ["Our DFT code, r²SCAN single point with Bader charges (14 atoms, 7×7×7 k-mesh, spin-polarised): 48 s on 16 vCPUs (AMD EPYC)."]}}